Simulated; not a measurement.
{"formula": "TeO2", "space_group": "P4_12_12", "property": "relaxed structure and ground state", "method": {"name": "vdW-DF-cx", "program": "VASP 6.6.1", "in_general": "The crystal is relaxed with density functional theory in VASP, a plane-wave PAW code, using vdW-DF-cx, a nonlocal van der Waals functional, with spin. DFT starts from a learned potential's guess (PET-MAD or PET-OMat) where that lies near the starting structure, and from the starting structure too where the guess goes far. A few collinear magnetic orders are tried wherever a moment survives, and the relaxation keeps the starting symmetry unless such an order lowers it. All this is at 0 K, for perfectly ordered crystals, without zero-point energy, spin–orbit coupling or a Hubbard U. VASP gives the energies, forces and stresses, and our own optimiser moves the atoms and the cell, with the stress corrected for the finite cutoff."}, "structure": {"cell": {"a": 4.813, "c": 7.482}, "sites": [["Te", "4a", 0.0161, 0.0161, 0], ["O", "8b", 0.1386, 0.2506, 0.1929]], "relaxed_in": "vdW-DF-cx", "starting_structure": "a measured one from the Crystallography Open Database", "before_relaxation": {"space_group": "P4_12_12", "cell": {"a": 4.808, "c": 7.612}, "sites": [["Te", "4a", 0.0268, 0.0268, 0], ["O", "8b", 0.1386, 0.2576, 0.1862]]}}, "values": {"volume_Å3_per_atom": 14.44, "density_g_per_cm3": 6.12, "formation_energy_eV_per_atom": -1.079, "band_gap_eV": 2.86, "least_direct_gap_eV": 2.97, "magnetic_order": "none"}, "measured": ["Measured at an unlisted temperature: a = 4.808 Å and c = 7.612 Å (Journal of Physics C 21, 4611, 1988; COD 1530871). The relaxed volume is 1.5% smaller. In the measured cell, the relaxed fractional coordinates put every atom within 0.08 Å of its measured place."], "notes_on_the_results": {"notes": ["Relaxed TeO₂: space group P4_12_12, 12 atoms in the primitive cell, 14.44 Å³ per atom, 6.12 g/cm³", "Neighbours: Te has 4 O (2 at 1.92 and 2 at 2.14 Å). O has 2 Te at 1.92 and 2.14 Å (138° apart).", "Formation energy: −1.079 eV per atom, from trigonal Te (space group P3_121) and O₂ molecules.", "Magnetism: no moments survive from a start with parallel spins.", "Band gap (vdW-DF-cx): 2.86 eV, indirect, from a point near k = (0.37, 0.02, 0.23) to a point near k = (0.27, 0.26, 0). The least direct gap is 2.97 eV, at a point near k = (0.31, 0.22, 0). Here k is in the reciprocal axes of the conventional cell."]}, "run_times": {"this_calculation": ["VASP, vdW-DF-cx single point, 2 runs (12 atoms): 31 s (108 k-points) and 55 s (36 k-points, spin-polarised, light settings) on 16 vCPUs (AMD EPYC).", "The learned potential PET-OMat, finite-difference Hessian to precondition DFT's relaxation (12 atoms): 8 s on 4 vCPUs (AMD EPYC).", "VASP, vdW-DF-cx relaxation (12 atoms, 36 k-points, 5 steps): 87 s on 16 vCPUs (Intel Xeon).", "VASP, vdW-DF-cx single point with band energies (12 atoms, 75 k-points, bands at 117 k-points): 1.7 min on 16 vCPUs (Intel Xeon).", "Together these used 73 vCPU-minutes."]}}